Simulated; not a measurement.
{"formula": "La2PSe", "space_group": "Pmmn", "property": "orbital make-up of the electronic states", "method": {"name": "r²SCAN+rVV10, with Löwdin's projections of the states", "program": "our DFT code", "known_error": "In our tests on 61 crystals, our DFT code and VASP agreed within 0.05 eV on a centre and 1 point on a share nine times in ten, but another choice of orbitals often changes a share by 10 to 60% of itself, and typically moves a centre by 0.1 eV, or by 0.3 for an early metal's d and 0.7 for a metal's p."}, "notes": ["Our DFT code projects the states on free atoms' orbitals, made orthogonal by Löwdin's method, and our own script averages over energy, so counts and shares are approximate.", "A shell's centre is the mean energy of the middle 80% of its filled states, over all its element's atoms, and its marks are the means around their 10% and 90% points. Its count includes its share of the bonds, so a formally empty shell has one too.", "Energies are from the Fermi level, and states are counted down to −12 eV, or −17 for La 5d, P 3p and Se 4p. A shell may have gaps between its marks, so its centre is a mean and needn't be a level. Weight in a distant band can pull a mark far out, and the centre too.", "Densities of states are of both spins, and are converged to about 5%, except beside narrow peaks and in dips. Those at the Fermi level are averaged over about 0.1 eV, so beside a steep edge they take in its tail.", "The rest of the states lies in shells that aren't named, such as most elements' outer s, or in no orbital, as between the atoms. Most metals' empty p shells aren't projected on, so their neighbours' counts and shares take in part of that weight.", "The d shell of La is wide enough to take in part of the neighbours' states, so its weight in the filled states and at the Fermi level can be too high.", "The f shell of La is empty in the free atom, so its count is mixed in from other states, and its weight in the filled states and at the Fermi level depends much on the projection.", "These states are calculated without spin–orbit coupling, which would split Se 4p."], "structure": {"origin_choice": 2, "cell": {"a": 4.27, "b": 6.055, "c": 8.619}, "sites": [["La", "2a", 0.25, 0.25, 0.1136], ["La", "2a", 0.25, 0.25, 0.6398], ["P", "2b", 0.25, 0.75, 0.1268], ["Se", "2b", 0.25, 0.75, 0.6224]], "relaxed_in": "r²SCAN+rVV10", "starting_structure": "a calculated one from the Alexandria database"}, "values": {"filled_shells": {"La 5d": {"electrons_per_atom": 2.0, "centre_eV": null, "lower_mark_eV": null, "upper_mark_eV": -0.4}, "La 4f": {"electrons_per_atom": 0.2, "centre_eV": -2.46, "lower_mark_eV": -4.9, "upper_mark_eV": -0.3}, "P 3p": {"electrons_per_atom": 3.8, "centre_eV": -2.63, "lower_mark_eV": -3.5, "upper_mark_eV": -2.2}, "Se 4p": {"electrons_per_atom": 4.5, "centre_eV": -4.22, "lower_mark_eV": -4.9, "upper_mark_eV": -3.2}}, "states_at_the_fermi_level_per_eV_per_atom": 0.34, "mean_states_per_eV_per_atom_in_ranges_from_the_fermi_level": {"−1.5 to 0 eV": 0.17, "−0.3 to 0 eV": 0.31, "0 to 0.3 eV": 0.42, "0 to 1.5 eV": 0.76}, "shares_at_the_fermi_level_percent": {"La 5d": 75, "La 4f": 13, "P 3p": 4, "Se 4p": 3, "the rest": 4}, "states_at_the_fermi_level_per_eV_per_atom_of_its_element": {"La 5d": 0.5, "La 4f": 0.088, "P 3p": 0.06, "Se 4p": 0.046}}, "ground_state": {"method": "r²SCAN+rVV10", "program": "our DFT code", "energy_above_hull_meV_per_atom": 6, "magnetic_order": "none"}, "notes_on_the_results": {"notes": ["Part of La 5d lies far down, among the s bands, which pull its lower mark down to −8.7 eV, and can pull its centre too, which comes out at −3.21 eV, so neither is given as a value.", "Within 1.5 eV of the Fermi level the density of states, per eV and atom and averaged over about 0.1 eV, is highest (1.68) at the upper end of that range. Unaveraged, it is under 0.002, as in a gap or a very light band, from about −1.89 to −1.29 eV.", "The remaining notes are on the crystal's structure and ground state.", "The crystal lies 6 meV per atom above another structure of this formula, one from Alexandria in space group R-3m."]}, "run_times": {"this_property": ["Our DFT code, r²SCAN+rVV10 single point with density of states (8 atoms, 192 k-points, 1,320-point k-mesh for the density of states): 36 s on 16 vCPUs (Intel Xeon)."]}}